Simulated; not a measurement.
{"formula": "Cs2LiGa3F12", "space_group": "R-3m", "property": "effective masses", "method": {"name": "r²SCAN without spin–orbit coupling or phonons, as the bare bands' conductivity masses, averaged over each edge's carriers at 300 K", "program": "The DFT code and BoltzTraP2 26.3.1", "known_error": "We have no test on bands as narrow as its holes', whose masses depend strongly on the functional, and whose real carriers often hop as small polarons, while in our tests the electrons' masses of 12 semiconductors were 8% off HSE06's."}, "notes": ["A carrier's mass is the harmonic mean over directions.", "The distance to the next band is the least at one k-point, among the states within 0.1 eV of the edge.", "Coordinates of k are in the reciprocal axes of the conventional cell.", "The remaining notes are on the crystal's structure and ground state.", "The gap of a halide in r²SCAN is typically 25 to 35% too narrow, by our tests."], "structure": {"cell": {"a": 7.249, "c": 17.523}, "sites": [["Cs", "6c", 0, 0, 0.37], ["Li", "3a", 0, 0, 0], ["Ga", "9d", 0.5, 0, 0.5], ["F", "18h", 0.1281, 0.8719, 0.1872], ["F", "18h", 0.1338, 0.8662, 0.9346]], "relaxed_in": "r²SCAN", "starting_structure": "a calculated one from the Alexandria database"}, "values": {"electron_mass_mₑ": 0.56, "electron_masses_by_direction_mₑ": {"in the ab plane": 0.55, "along c": 0.6}, "electron_density_of_states_mass_mₑ": 0.56, "effective_density_of_conduction_states_at_300_K_per_cm3": 1e+19, "conduction_bottom_at": "Γ", "distance_to_the_next_conduction_band_eV": 2.91, "hole_mass_mₑ": 11, "hole_masses_by_direction_mₑ": {"in the ab plane": 14, "along c": 7.2}, "hole_density_of_states_mass_mₑ": 18, "effective_density_of_valence_states_at_300_K_per_cm3": 1.9e+21, "valence_top_at": "near k = (0.28, 0, 1.28)", "distance_to_the_next_valence_band_eV": 0.0}, "ground_state": {"method": "r²SCAN", "program": "dft", "energy_above_hull_meV_per_atom": 0, "magnetic_order": "none"}, "run_times": {"this_property": ["r²SCAN single point with band energies, 2 runs (18 atoms, 50 k-points): 19 s (bands at 1 k-point) and 24 s (bands at 32 k-points) on 4 vCPUs (Intel Xeon).", "r²SCAN single point with band energies, 4 runs (18 atoms, 50 k-points): from 12 s (bands at 77 k-points) to 38 s (bands at 320 k-points) on 16 vCPUs (Intel Xeon), summing to 96 s.", "BoltzTraP2, band interpolation and Boltzmann transport (18 atoms, 12 bands, 261 irreducible k-points): 5 s on 4 vCPUs (AMD EPYC).", "Together these used 29 vCPU-minutes."]}}